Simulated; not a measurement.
{"material": "amorphous La₀.₆Al₀.₄O₁.₅ on InGaSb₂", "family": "amorphous insulators on silicon, germanium and other cubic channels", "design": {"channel": "InGaSb2", "host": "La", "guest": "Al", "share": 0.4, "nitrogen": 0}, "what": "one periodic stack of amorphous La₀.₆Al₀.₄O₁.₅ and InGaSb₂(001), with two interfaces", "formula": "Al26Ga24In24La40O111Sb40", "method": "A stack is periodic, with two abrupt interfaces on InGaSb₂(001), and has no native oxide, interlayer, hydrogen or fixed charge. Both of the channel's faces end in Ga and In. The insulator has just enough extra anions to take the electrons of the faces' cut bonds. The channel is an unstrained, ordered cell of eight atoms, and not a random alloy. The insulator was melted and quenched between the faces by the learned potential PET-MAD, with every mass set to 25 u, under restraints that keep the channel whole, its back bonds free of anions, the anions apart and the film unpolarised. Then r²SCAN relaxed it for up to about eight steps at one k-point, with the channel's inner planes held, and lined up the two sides by the potentials at their atoms. The insulator's edges are medians over 6 cells of the glass alone, which PET-MAD quenched and r²SCAN relaxed. They are from PBE0 with 1/ε∞ of exact exchange, in one snapshot of PET-MAD's zero-point and 300 K vibrations. The channel's edges are HSE06's at r²SCAN's lattice, with the valence edge raised as spin–orbit coupling raises r²SCAN's. The code is our DFT code, but for the channel's lattice and spin–orbit shift and the glass's ε∞, which are VASP's.", "check_against_measurements": {"summary": "This method failed its check, against internal photoemission from one group on 12 channels and photoemission from seven groups on silicon. Between channels, a change in the insulator's conduction edge over the channel's valence edge was 0.68 eV off (root mean square), where 0.5 was allowed and predicting no change gives 0.70. A change of insulator was 0.69 eV off for electrons, against 0.64, and 0.87 for holes, against 0.92. Without silica, both were about twice as far off as predicting no change. Against internal photoemission, the conduction edges of insulators other than silica lay 0.5 eV too low on silicon, on average, and 0.5 eV too high on germanium. Barriers for holes were 0.7 eV too high on average, and Al₂O₃'s and HfO₂'s on silicon 0.9 to 2.3 eV too high. Nine of the alloy channels weren't compared, SiGe among them. The channel's gap, which the barrier for electrons subtracts, is unchecked, as are the density, the permittivity and the bonds.", "properties": {}}, "caveats": ["The potential feels no long-range field, and it sets where the ions near the interface end up, and so the interface's dipole. Melting eight pairs again in r²SCAN moved their mean barriers by up to 0.7 eV, and the standard errors leave that out.", "A stack has a gap if r²SCAN gives it over 0.3 eV at its one k-point. The others are averaged in, and the mean is unsound if they are the majority.", "By our own rule, a cell is partly crystallised if its cations' strongest Bragg peak is over half a perfect crystal's. Glassy ones have 0.15 to 0.4 of it, and some lie between.", "The hybrid's gaps of these glasses can miss those of real films by about 2 eV either way. Silica's is 9.9 eV against a measured 8.9 (Afanas'ev and Stesmans, 2000)."], "caution": "Some of these results are doubtful; see the notes after them.", "this_stack": {"electron_barrier_ev": 2.522, "hole_barrier_ev": 3.326, "r2scan_gap_at_one_k_point_ev": 0.944}, "mean_of_all_stacks": {"electron_barrier_ev": 2.95, "hole_barrier_ev": 2.897, "percent_with_a_gap": 100.0}, "partly_crystallised": false, "strongest_bragg_peak_of_the_cations": 0.205, "mean_atom_of_the_channel_faces": {"bonds_to_insulator_anions": 2.188, "bonds_to_insulator_cations": 0.188, "bonds_along_the_face": 0.0, "share_with_under_four_bonds": 0.062}, "largest_force_left_ev_angstrom": 0.115, "quench_ps": 14.4, "structure_from_learned_potential": {"lattice_angstrom": [[12.697, 0.0, 0.0], [0.0, 12.697, 0.0], [0.0, 0.0, 34.468]], "sites_fractional": [["Ga", 0.9986, 0.0105, 0.4535], ["In", 0.2001, 0.1818, 0.4792], ["Ga", 0.9676, 0.4586, 0.4537], ["In", 0.2735, 0.7767, 0.4575], ["Ga", 0.4713, 0.9779, 0.4538], ["In", 0.7519, 0.2703, 0.4453], ["Ga", 0.4841, 0.4856, 0.4626], ["In", 0.825, 0.7915, 0.4834], ["Sb", 0.1167, 0.347, 0.4174], ["Sb", 0.3691, 0.1347, 0.4179], ["Sb", 0.1134, 0.8724, 0.4134], ["Sb", 0.3884, 0.6281, 0.4142], ["Sb", 0.6023, 0.3886, 0.4088], ["Sb", 0.8804, 0.1252, 0.408], ["Sb", 0.6206, 0.8537, 0.4223], ["Sb", 0.8785, 0.6333, 0.4206], ["Ga", 0.0005, 0.2477, 0.3655], ["In", 0.2512, 0.0018, 0.3691], ["Ga", 0.9973, 0.7463, 0.3689], ["In", 0.2468, 0.4953, 0.3709], ["Ga", 0.4931, 0.2468, 0.3682], ["In", 0.7374, 0.9875, 0.3698], ["Ga", 0.5048, 0.7511, 0.3682], ["In", 0.7512, 0.5096, 0.369], ["Sb", 0.1164, 0.125, 0.3223], ["Sb", 0.3836, 0.375, 0.3223], ["Sb", 0.1164, 0.625, 0.3223], ["Sb", 0.3836, 0.875, 0.3223], ["Sb", 0.6164, 0.125, 0.3223], ["Sb", 0.8836, 0.375, 0.3223], ["Sb", 0.6164, 0.625, 0.3223], ["Sb", 0.8836, 0.875, 0.3223], ["Ga", 0.0, 0.0, 0.2763], ["In", 0.25, 0.25, 0.2763], ["Ga", 0.0, 0.5, 0.2763], ["In", 0.25, 0.75, 0.2763], ["Ga", 0.5, 0.0, 0.2763], ["In", 0.75, 0.25, 0.2763], ["Ga", 0.5, 0.5, 0.2763], ["In", 0.75, 0.75, 0.2763], ["Sb", 0.1164, 0.375, 0.2302], ["Sb", 0.3836, 0.125, 0.2302], ["Sb", 0.1164, 0.875, 0.2302], ["Sb", 0.3836, 0.625, 0.2302], ["Sb", 0.6164, 0.375, 0.2302], ["Sb", 0.8836, 0.125, 0.2302], ["Sb", 0.6164, 0.875, 0.2302], ["Sb", 0.8836, 0.625, 0.2302], ["Ga", 0.0, 0.25, 0.1842], ["In", 0.25, 0.0, 0.1842], ["Ga", 0.0, 0.75, 0.1842], ["In", 0.25, 0.5, 0.1842], ["Ga", 0.5, 0.25, 0.1842], ["In", 0.75, 0.0, 0.1842], ["Ga", 0.5, 0.75, 0.1842], ["In", 0.75, 0.5, 0.1842], ["Sb", 0.1164, 0.125, 0.1381], ["Sb", 0.3836, 0.375, 0.1381], ["Sb", 0.1164, 0.625, 0.1381], ["Sb", 0.3836, 0.875, 0.1381], ["Sb", 0.6164, 0.125, 0.1381], ["Sb", 0.8836, 0.375, 0.1381], ["Sb", 0.6164, 0.625, 0.1381], ["Sb", 0.8836, 0.875, 0.1381], ["Ga", 0.0023, 0.9989, 0.0915], ["In", 0.2531, 0.245, 0.0909], ["Ga", 0.0014, 0.5015, 0.0955], ["In", 0.2691, 0.7323, 0.094], ["Ga", 0.5068, 0.9922, 0.091], ["In", 0.7596, 0.2383, 0.0932], ["Ga", 0.4934, 0.5044, 0.0941], ["In", 0.7444, 0.7568, 0.0887], ["Sb", 0.1195, 0.3849, 0.0508], ["Sb", 0.3878, 0.1107, 0.0459], ["Sb", 0.1354, 0.8646, 0.0515], ["Sb", 0.4214, 0.6428, 0.0448], ["Sb", 0.6171, 0.3693, 0.0534], ["Sb", 0.8834, 0.1174, 0.0414], ["Sb", 0.6089, 0.8724, 0.0353], ["Sb", 0.9035, 0.636, 0.0489], ["Ga", 0.9854, 0.2735, 0.0069], ["In", 0.2915, 0.9371, 0.0009], ["Ga", 0.0642, 0.7121, 0.0055], ["In", 0.2622, 0.5277, 0.0142], ["Ga", 0.5278, 0.2317, 0.0074], ["In", 0.7213, 0.0256, 0.9929], ["Ga", 0.5149, 0.8133, 0.9617], ["In", 0.7818, 0.4767, 0.0201], ["O", 0.702, 0.8421, 0.5227], ["O", 0.9722, 0.5764, 0.7453], ["O", 0.6323, 0.2272, 0.8404], ["O", 0.3096, 0.3719, 0.6025], ["La", 0.6957, 0.8658, 0.8914], ["O", 0.2965, 0.7483, 0.6298], ["La", 0.8899, 0.3552, 0.6299], ["Al", 0.8296, 0.3333, 0.5251], ["O", 0.0862, 0.9432, 0.6929], ["O", 0.5955, 0.4937, 0.7021], ["Al", 0.4859, 0.1582, 0.737], ["Al", 0.731, 0.651, 0.9406], ["O", 0.079, 0.2467, 0.9675], ["La", 0.2888, 0.4083, 0.7698], ["La", 0.9825, 0.5908, 0.5493], ["La", 0.9017, 0.5916, 0.6799], ["O", 0.5449, 0.0675, 0.7041], ["O", 0.2333, 0.5788, 0.7818], ["La", 0.7895, 0.15, 0.8132], ["O", 0.9367, 0.9171, 0.9072], ["O", 0.3968, 0.1155, 0.7764], ["Al", 0.9247, 0.274, 0.8866], ["La", 0.2071, 0.751, 0.923], ["O", 0.3979, 0.1632, 0.6295], ["O", 0.7545, 0.7502, 0.6557], ["O", 0.1407, 0.7176, 0.5591], ["La", 0.5947, 0.3544, 0.7868], ["La", 0.6534, 0.1361, 0.6301], ["O", 0.912, 0.271, 0.836], ["La", 0.109, 0.6978, 0.7506], ["O", 0.9022, 0.9381, 0.4846], ["Al", 0.5039, 0.8179, 0.8181], ["Al", 0.8507, 0.2253, 0.7107], ["Al", 0.6824, 0.0578, 0.7288], ["La", 0.1286, 0.314, 0.6834], ["La", 0.9205, 0.4254, 0.7761], ["Al", 0.1896, 0.4509, 0.604], ["O", 0.6763, 0.9128, 0.714], ["O", 0.5085, 0.4116, 0.5633], ["O", 0.1116, 0.7638, 0.8136], ["O", 0.7063, 0.3831, 0.5356], ["La", 0.0327, 0.9094, 0.5387], ["O", 0.1644, 0.8895, 0.8835], ["O", 0.0994, 0.4099, 0.7994], ["O", 0.1632, 0.2837, 0.5282], ["La", 0.5164, 0.0694, 0.8262], ["La", 0.0047, 0.0557, 0.6383], ["O", 0.302, 0.3265, 0.833], ["O", 0.7552, 0.1339, 0.6961], ["O", 0.9256, 0.5515, 0.8385], ["La", 0.3266, 0.6168, 0.673], ["Al", 0.3712, 0.3544, 0.9389], ["O", 0.4471, 0.5217, 0.6325], ["O", 0.9556, 0.8603, 0.7524], ["O", 0.8825, 0.9261, 0.6755], ["O", 0.2721, 0.0364, 0.9529], ["O", 0.227, 0.1279, 0.8591], ["O", 0.3161, 0.553, 0.5622], ["O", 0.0613, 0.3087, 0.8891], ["O", 0.7012, 0.672, 0.7674], ["O", 0.7447, 0.4442, 0.7879], ["O", 0.8622, 0.3727, 0.4769], ["Al", 0.2194, 0.9165, 0.7062], ["La", 0.2259, 0.9455, 0.8274], ["Al", 0.6871, 0.4076, 0.6806], ["O", 0.1768, 0.2172, 0.7569], ["Al", 0.9431, 0.7958, 0.9315], ["Al", 0.6165, 0.4827, 0.543], ["O", 0.4628, 0.2727, 0.9615], ["O", 0.9291, 0.3733, 0.5588], ["O", 0.5772, 0.7869, 0.5927], ["O", 0.893, 0.3783, 0.9865], ["O", 0.3835, 0.7648, 0.551], ["O", 0.9025, 0.2189, 0.7588], ["O", 0.9935, 0.4261, 0.6778], ["La", 0.6155, 0.626, 0.6359], ["O", 0.9918, 0.7117, 0.8926], ["O", 0.0456, 0.5216, 0.4914], ["La", 0.61, 0.3269, 0.8948], ["O", 0.4585, 0.4869, 0.7871], ["Al", 0.3201, 0.2319, 0.8692], ["La", 0.2561, 0.1789, 0.5826], ["Al", 0.3722, 0.0099, 0.5204], ["O", 0.8149, 0.3399, 0.9083], ["La", 0.4478, 0.0811, 0.9397], ["O", 0.6025, 0.1332, 0.9788], ["O", 0.447, 0.4127, 0.9025], ["O", 0.3348, 0.1469, 0.5177], ["O", 0.7499, 0.5217, 0.9611], ["O", 0.0179, 0.7341, 0.6878], ["La", 0.407, 0.8653, 0.6052], ["O", 0.7953, 0.3506, 0.7048], ["O", 0.1032, 0.3361, 0.6141], ["O", 0.2485, 0.784, 0.7147], ["O", 0.0957, 0.0557, 0.4909], ["O", 0.7559, 0.0082, 0.9349], ["O", 0.3454, 0.1642, 0.7073], ["Al", 0.2765, 0.1248, 0.7497], ["O", 0.7589, 0.4903, 0.6475], ["O", 0.3963, 0.392, 0.487], ["La", 0.4829, 0.8849, 0.7095], ["O", 0.5124, 0.8099, 0.7666], ["O", 0.7758, 0.6124, 0.8939], ["La", 0.5439, 0.6221, 0.7473], ["O", 0.5989, 0.4548, 0.8506], ["Al", 0.3168, 0.1003, 0.6635], ["O", 0.5259, 0.6889, 0.8352], ["O", 0.8725, 0.0011, 0.5664], ["O", 0.0593, 0.9109, 0.6031], ["O", 0.9699, 0.1996, 0.6838], ["O", 0.6431, 0.1918, 0.4812], ["O", 0.2229, 0.9967, 0.749], ["O", 0.8025, 0.0131, 0.8581], ["O", 0.6146, 0.1367, 0.5635], ["O", 0.5084, 0.0167, 0.5062], ["La", 0.2254, 0.4673, 0.502], ["O", 0.4958, 0.7158, 0.6861], ["La", 0.7254, 0.5914, 0.8287], ["O", 0.6177, 0.3098, 0.6545], ["O", 0.6127, 0.9043, 0.8296], ["O", 0.833, 0.1941, 0.5267], ["O", 0.9661, 0.6182, 0.6155], ["O", 0.4886, 0.296, 0.7342], ["O", 0.29, 0.4379, 0.9646], ["O", 0.275, 0.2706, 0.9164], ["La", 0.7485, 0.8449, 0.7774], ["La", 0.1108, 0.7389, 0.6254], ["La", 0.703, 0.0488, 0.515], ["La", 0.5543, 0.7248, 0.5292], ["La", 0.1207, 0.4105, 0.9399], ["La", 0.1011, 0.2422, 0.8224], ["O", 0.9387, 0.1444, 0.9057], ["La", 0.9752, 0.8595, 0.8418], ["O", 0.7929, 0.0238, 0.7639], ["O", 0.6983, 0.9547, 0.6318], ["O", 0.6071, 0.7148, 0.9399], ["O", 0.6478, 0.5972, 0.5691], ["Al", 0.7498, 0.8844, 0.6714], ["O", 0.2889, 0.419, 0.701], ["O", 0.0266, 0.1747, 0.5752], ["La", 0.9973, 0.0515, 0.7511], ["O", 0.8195, 0.7562, 0.9474], ["O", 0.2459, 0.608, 0.8826], ["O", 0.611, 0.1338, 0.7679], ["O", 0.9573, 0.5067, 0.9222], ["La", 0.7702, 0.8357, 0.5861], ["O", 0.5408, 0.9252, 0.9271], ["Al", 0.2735, 0.681, 0.5469], ["O", 0.3221, 0.9632, 0.674], ["Al", 0.9761, 0.8573, 0.7017], ["Al", 0.8611, 0.0333, 0.904], ["O", 0.8081, 0.7829, 0.837], ["O", 0.1893, 0.5513, 0.6381], ["O", 0.8355, 0.1825, 0.6125], ["O", 0.3676, 0.8159, 0.966], ["O", 0.1204, 0.4637, 0.5603], ["Al", 0.0613, 0.3192, 0.5623], ["O", 0.1543, 0.6183, 0.9807], ["O", 0.91, 0.7651, 0.538], ["O", 0.1871, 0.1346, 0.6481], ["La", 0.134, 0.1206, 0.922], ["La", 0.4405, 0.3388, 0.6688], ["Al", 0.8507, 0.4364, 0.9419], ["O", 0.3236, 0.9905, 0.5673], ["O", 0.2577, 0.654, 0.497], ["La", 0.5155, 0.2488, 0.5213], ["Al", 0.9137, 0.5972, 0.8864], ["O", 0.0435, 0.0338, 0.8124], ["O", 0.4017, 0.9064, 0.8309], ["O", 0.4437, 0.1685, 0.8789], ["La", 0.1231, 0.5763, 0.835], ["O", 0.0502, 0.7973, 0.9625], ["La", 0.4272, 0.5378, 0.8536], ["Al", 0.4031, 0.4702, 0.5873], ["O", 0.3469, 0.9178, 0.481], ["O", 0.5652, 0.5491, 0.5008], ["Al", 0.8918, 0.1401, 0.5676]]}, "structure_after_r2scan": {"lattice_angstrom": [[12.697, 0.0, 0.0], [0.0, 12.697, 0.0], [0.0, 0.0, 34.468]], "sites_fractional": [["Ga", 0.9911, 0.0121, 0.4518], ["In", 0.1903, 0.1866, 0.4772], ["Ga", 0.9646, 0.461, 0.4529], ["In", 0.2695, 0.7787, 0.4567], ["Ga", 0.4676, 0.9818, 0.4513], ["In", 0.7486, 0.2721, 0.4457], ["Ga", 0.4789, 0.4861, 0.4601], ["In", 0.8157, 0.7932, 0.4806], ["Sb", 0.1117, 0.3483, 0.4167], ["Sb", 0.3663, 0.1375, 0.416], ["Sb", 0.1088, 0.8727, 0.4129], ["Sb", 0.3865, 0.6323, 0.4135], ["Sb", 0.6002, 0.3876, 0.4078], ["Sb", 0.8765, 0.1304, 0.4071], ["Sb", 0.6169, 0.8569, 0.4209], ["Sb", 0.8767, 0.635, 0.42], ["Ga", 0.0, 0.2479, 0.3645], ["In", 0.2497, 0.0006, 0.369], ["Ga", 0.996, 0.7452, 0.3684], ["In", 0.2459, 0.4951, 0.3715], ["Ga", 0.4926, 0.2453, 0.3673], ["In", 0.7371, 0.9881, 0.3696], ["Ga", 0.5045, 0.7509, 0.3672], ["In", 0.7507, 0.5096, 0.3691], ["Sb", 0.1164, 0.125, 0.3223], ["Sb", 0.3836, 0.375, 0.3223], ["Sb", 0.1164, 0.625, 0.3223], ["Sb", 0.3836, 0.875, 0.3223], ["Sb", 0.6164, 0.125, 0.3223], ["Sb", 0.8836, 0.375, 0.3223], ["Sb", 0.6164, 0.625, 0.3223], ["Sb", 0.8836, 0.875, 0.3223], ["Ga", 0.0, 0.0, 0.2763], ["In", 0.25, 0.25, 0.2763], ["Ga", 0.0, 0.5, 0.2763], ["In", 0.25, 0.75, 0.2763], ["Ga", 0.5, 0.0, 0.2763], ["In", 0.75, 0.25, 0.2763], ["Ga", 0.5, 0.5, 0.2763], ["In", 0.75, 0.75, 0.2763], ["Sb", 0.1164, 0.375, 0.2302], ["Sb", 0.3836, 0.125, 0.2302], ["Sb", 0.1164, 0.875, 0.2302], ["Sb", 0.3836, 0.625, 0.2302], ["Sb", 0.6164, 0.375, 0.2302], ["Sb", 0.8836, 0.125, 0.2302], ["Sb", 0.6164, 0.875, 0.2302], ["Sb", 0.8836, 0.625, 0.2302], ["Ga", 0.0, 0.25, 0.1842], ["In", 0.25, 0.0, 0.1842], ["Ga", 0.0, 0.75, 0.1842], ["In", 0.25, 0.5, 0.1842], ["Ga", 0.5, 0.25, 0.1842], ["In", 0.75, 0.0, 0.1842], ["Ga", 0.5, 0.75, 0.1842], ["In", 0.75, 0.5, 0.1842], ["Sb", 0.1164, 0.125, 0.1381], ["Sb", 0.3836, 0.375, 0.1381], ["Sb", 0.1164, 0.625, 0.1381], ["Sb", 0.3836, 0.875, 0.1381], ["Sb", 0.6164, 0.125, 0.1381], ["Sb", 0.8836, 0.375, 0.1381], ["Sb", 0.6164, 0.625, 0.1381], ["Sb", 0.8836, 0.875, 0.1381], ["Ga", 0.0007, 0.0011, 0.0905], ["In", 0.2518, 0.2457, 0.0913], ["Ga", 0.9985, 0.5044, 0.0959], ["In", 0.2653, 0.7376, 0.0936], ["Ga", 0.5065, 0.993, 0.0902], ["In", 0.7587, 0.2397, 0.0923], ["Ga", 0.4912, 0.5064, 0.0938], ["In", 0.7429, 0.7596, 0.0887], ["Sb", 0.1212, 0.3908, 0.0521], ["Sb", 0.3833, 0.1108, 0.0456], ["Sb", 0.1329, 0.8682, 0.0492], ["Sb", 0.4193, 0.6477, 0.0447], ["Sb", 0.6112, 0.3694, 0.053], ["Sb", 0.8891, 0.1253, 0.0397], ["Sb", 0.6083, 0.8725, 0.0354], ["Sb", 0.8989, 0.6365, 0.0484], ["Ga", 0.9859, 0.2927, 0.0065], ["In", 0.2883, 0.942, 0.9979], ["Ga", 0.0566, 0.7155, 0.0044], ["In", 0.2588, 0.5325, 0.0139], ["Ga", 0.5239, 0.2309, 0.0069], ["In", 0.7228, 0.029, 0.9942], ["Ga", 0.5091, 0.8154, 0.9562], ["In", 0.7681, 0.4841, 0.019], ["O", 0.6936, 0.8395, 0.521], ["O", 0.9457, 0.5864, 0.7408], ["O", 0.628, 0.2368, 0.8369], ["O", 0.2988, 0.374, 0.6007], ["La", 0.7018, 0.8734, 0.8902], ["O", 0.2974, 0.7418, 0.6242], ["La", 0.8875, 0.3563, 0.6317], ["Al", 0.8236, 0.3364, 0.5241], ["O", 0.0801, 0.9466, 0.69], ["O", 0.5959, 0.4849, 0.709], ["Al", 0.4725, 0.1593, 0.7359], ["Al", 0.7238, 0.6516, 0.9368], ["O", 0.0766, 0.2788, 0.9656], ["La", 0.2908, 0.402, 0.7647], ["La", 0.9809, 0.594, 0.5477], ["La", 0.8834, 0.6079, 0.6753], ["O", 0.5315, 0.0663, 0.7033], ["O", 0.2275, 0.5712, 0.7712], ["La", 0.7836, 0.1574, 0.8107], ["O", 0.9251, 0.9177, 0.9027], ["O", 0.3852, 0.1157, 0.7756], ["Al", 0.9275, 0.2775, 0.8865], ["La", 0.1896, 0.7437, 0.9203], ["O", 0.3906, 0.1616, 0.6273], ["O", 0.7476, 0.7527, 0.6538], ["O", 0.1354, 0.7181, 0.5573], ["La", 0.5942, 0.359, 0.7797], ["La", 0.6472, 0.1393, 0.6271], ["O", 0.9138, 0.2595, 0.8363], ["La", 0.0969, 0.6899, 0.7461], ["O", 0.8908, 0.941, 0.4818], ["Al", 0.4931, 0.8262, 0.8166], ["Al", 0.8416, 0.2102, 0.7066], ["Al", 0.6681, 0.0572, 0.7273], ["La", 0.1228, 0.3014, 0.6838], ["La", 0.921, 0.4131, 0.7557], ["Al", 0.1779, 0.4494, 0.6055], ["O", 0.6664, 0.9127, 0.7111], ["O", 0.4976, 0.4062, 0.5607], ["O", 0.093, 0.7319, 0.8099], ["O", 0.6965, 0.3806, 0.5316], ["La", 0.0245, 0.9092, 0.5363], ["O", 0.1595, 0.8727, 0.8762], ["O", 0.0913, 0.399, 0.7869], ["O", 0.1549, 0.2851, 0.5275], ["La", 0.518, 0.0752, 0.8245], ["La", 0.9969, 0.053, 0.6347], ["O", 0.2966, 0.3384, 0.8315], ["O", 0.743, 0.1243, 0.6924], ["O", 0.934, 0.5517, 0.8413], ["La", 0.3176, 0.6147, 0.6719], ["Al", 0.3786, 0.3632, 0.9386], ["O", 0.4417, 0.5168, 0.6314], ["O", 0.9519, 0.8655, 0.7501], ["O", 0.8748, 0.9288, 0.6725], ["O", 0.2717, 0.0453, 0.9507], ["O", 0.2208, 0.1411, 0.8595], ["O", 0.319, 0.5581, 0.559], ["O", 0.0617, 0.321, 0.8859], ["O", 0.6912, 0.6702, 0.7679], ["O", 0.7586, 0.4254, 0.7843], ["O", 0.8586, 0.3759, 0.476], ["Al", 0.2121, 0.9101, 0.7018], ["La", 0.2286, 0.9681, 0.8295], ["Al", 0.6785, 0.405, 0.6806], ["O", 0.1588, 0.1924, 0.7531], ["Al", 0.9347, 0.8024, 0.9304], ["Al", 0.6063, 0.4784, 0.5413], ["O", 0.4665, 0.2751, 0.96], ["O", 0.9212, 0.3769, 0.5583], ["O", 0.5684, 0.7829, 0.5916], ["O", 0.8766, 0.3805, 0.9885], ["O", 0.3758, 0.7734, 0.5456], ["O", 0.8984, 0.208, 0.7537], ["O", 0.9862, 0.4187, 0.6847], ["La", 0.6032, 0.626, 0.6347], ["O", 0.9889, 0.7156, 0.8941], ["O", 0.0447, 0.5191, 0.4907], ["La", 0.6179, 0.3399, 0.8902], ["O", 0.4514, 0.4837, 0.7841], ["Al", 0.318, 0.2425, 0.8674], ["La", 0.2479, 0.1776, 0.5795], ["Al", 0.3637, 0.0127, 0.517], ["O", 0.8176, 0.3448, 0.9074], ["La", 0.4488, 0.0851, 0.9373], ["O", 0.5971, 0.1283, 0.9804], ["O", 0.4559, 0.4201, 0.9019], ["O", 0.3261, 0.1496, 0.5141], ["O", 0.7426, 0.5246, 0.9592], ["O", 0.0063, 0.7404, 0.6839], ["La", 0.3999, 0.8679, 0.6016], ["O", 0.7878, 0.3373, 0.7009], ["O", 0.0892, 0.3392, 0.615], ["O", 0.2311, 0.7747, 0.7053], ["O", 0.0883, 0.0574, 0.4889], ["O", 0.7614, 0.0126, 0.9368], ["O", 0.3335, 0.1578, 0.705], ["Al", 0.2688, 0.1119, 0.7471], ["O", 0.7484, 0.4914, 0.6483], ["O", 0.3896, 0.3915, 0.4831], ["La", 0.4759, 0.8848, 0.7064], ["O", 0.5061, 0.8222, 0.7649], ["O", 0.7745, 0.6097, 0.8913], ["La", 0.5312, 0.628, 0.7497], ["O", 0.6022, 0.4653, 0.8438], ["Al", 0.3082, 0.0967, 0.6604], ["O", 0.4897, 0.6934, 0.8294], ["O", 0.867, 0.0053, 0.5653], ["O", 0.0536, 0.9081, 0.6001], ["O", 0.9598, 0.1941, 0.679], ["O", 0.6385, 0.1863, 0.4778], ["O", 0.225, 0.9803, 0.7464], ["O", 0.7877, 0.0333, 0.8599], ["O", 0.6096, 0.1368, 0.5607], ["O", 0.5007, 0.0208, 0.5037], ["La", 0.2242, 0.4678, 0.5027], ["O", 0.4872, 0.709, 0.6858], ["La", 0.7531, 0.5799, 0.8229], ["O", 0.6073, 0.3111, 0.6534], ["O", 0.6077, 0.9022, 0.8293], ["O", 0.8286, 0.1971, 0.524], ["O", 0.9565, 0.623, 0.6133], ["O", 0.467, 0.2971, 0.7324], ["O", 0.2996, 0.4484, 0.9646], ["O", 0.2794, 0.286, 0.9146], ["La", 0.7373, 0.8465, 0.7773], ["La", 0.1097, 0.7407, 0.6245], ["La", 0.6995, 0.0474, 0.5131], ["La", 0.5463, 0.7204, 0.528], ["La", 0.1341, 0.4414, 0.9322], ["La", 0.0936, 0.2438, 0.8207], ["O", 0.9447, 0.1493, 0.9075], ["La", 0.9811, 0.8491, 0.8389], ["O", 0.7689, 0.0245, 0.764], ["O", 0.6891, 0.9553, 0.6287], ["O", 0.5999, 0.7158, 0.9358], ["O", 0.6355, 0.591, 0.5686], ["Al", 0.7417, 0.8887, 0.6691], ["O", 0.2782, 0.4099, 0.6957], ["O", 0.0196, 0.1779, 0.5739], ["La", 0.0062, 0.0508, 0.7503], ["O", 0.8104, 0.759, 0.9441], ["O", 0.2072, 0.58, 0.8876], ["O", 0.5987, 0.145, 0.7644], ["O", 0.9546, 0.5131, 0.9257], ["La", 0.7631, 0.835, 0.5846], ["O", 0.5412, 0.9299, 0.9245], ["Al", 0.269, 0.6841, 0.5451], ["O", 0.3132, 0.9591, 0.6694], ["Al", 0.9685, 0.8629, 0.6995], ["Al", 0.8611, 0.0416, 0.9036], ["O", 0.8083, 0.7857, 0.8346], ["O", 0.1783, 0.5556, 0.6367], ["O", 0.8245, 0.1905, 0.6095], ["O", 0.3636, 0.8217, 0.9628], ["O", 0.1159, 0.4637, 0.5605], ["Al", 0.0531, 0.3226, 0.5617], ["O", 0.1485, 0.622, 0.9797], ["O", 0.9022, 0.7656, 0.5347], ["O", 0.1797, 0.1331, 0.6447], ["La", 0.1346, 0.1503, 0.9255], ["La", 0.4286, 0.3323, 0.6652], ["Al", 0.8483, 0.4391, 0.943], ["O", 0.3141, 0.9952, 0.564], ["O", 0.2508, 0.6549, 0.4952], ["La", 0.5095, 0.2459, 0.5178], ["Al", 0.9146, 0.5996, 0.8886], ["O", 0.0483, 0.03, 0.8115], ["O", 0.3998, 0.9215, 0.8301], ["O", 0.4382, 0.1715, 0.8754], ["La", 0.1159, 0.5555, 0.8289], ["O", 0.0409, 0.8032, 0.962], ["La", 0.4288, 0.5337, 0.8496], ["Al", 0.3956, 0.4695, 0.5857], ["O", 0.3404, 0.9231, 0.4769], ["O", 0.5589, 0.547, 0.4991], ["Al", 0.8847, 0.1452, 0.5657]]}, "definitions": "The barrier for holes is the channel's valence edge less the insulator's, and that for electrons is the insulator's conduction edge less the channel's. By our own rule, the glass's valence edge passes over one filled level for every 20 anions, which in oxides usually puts it 0.2 to 0.7 eV under the highest, and with nitrogen can put it further. Its conduction edge passes over up to as many empty levels that are spread over fewer than ten atoms.", "notes_on_the_results": {"caveats": ["The channel has next to no gap in this calculation, and any that the real one has would lower the barrier for electrons."]}, "run_times": ["r²SCAN and HSE06 on the channel's crystal in our DFT code (8 atoms): 296 s on 16 vCPUs (Intel Xeon).", "melt, quench and vibrations of the glass with PET-MAD, 6 runs (100 atoms): 806 to 864 s each on 4 vCPUs (Intel Xeon).", "r²SCAN relaxation of the glass in our DFT code, 6 runs (100 atoms): 93 to 363 s each on 16 vCPUs (AMD EPYC, Intel Xeon).", "levels of the glass in our DFT code, once with HSE06 and twice with dielectric-dependent PBE0, 6 runs (100 atoms): 216 to 385 s each on 16 vCPUs (AMD EPYC).", "melt and quench of the insulator on the channel with PET-MAD, 10 runs (265 atoms): 784 to 1,376 s each on 16 vCPUs (AMD EPYC, Intel Xeon).", "r²SCAN relaxation of the stack in our DFT code, 10 runs (265 atoms): 485 to 908 s each on 16 vCPUs (AMD EPYC, Intel Xeon)."]}